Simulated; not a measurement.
{"series": "Guests put into the same voids of amorphous Ta₂N, in which only the guest changes", "guest": "Au", "host": "amorphous Ta₂N", "what": "One extra Au atom, put in turn into each cell's roomiest void and the roomiest that lies 4.5 Å or more from that, and the lowest way that was found out of the place in which it comes to rest. That can be the site of a host atom, which it has pushed away. These are single hops, often uphill or with neighbours moving too, and not a path across the film.", "method": "Plane-wave PAW DFT in our DFT code, in neutral cells at the host's own lattice, with a Gaussian smearing of 0.1 eV and no vibrational terms. r²SCAN relaxed the atoms to about 0.025 eV/Å, and ran climbing-image elastic bands to 0.06, at the one k-point (¼, ¼, ¼) and without the program's default test that a top has only one unstable direction. Its energies are single points with a search for lower electronic states, on a shifted 2×2×2 mesh, with a smooth cutoff centred on 510 eV, and are extrapolated to no smearing. PBEsol and RPBE have the same structures, scaled to the host's volume in that functional, with no relaxation or search of their own, so a very low barrier can come out negative. They start from r²SCAN's state, or for a foreign guest from V to Ni afresh, with a moment on it.", "search": "The learned potential PET-MAD-S 1.6 let the guest fall, up to six times, to any lower state that it found within 2 Å or behind a barrier under 0.3 eV. It then pulled it in up to 16 directions until it rested in a well 2 Å or more away, and relaxed up to six of those paths. r²SCAN ran up to four of the lowest. From r²SCAN's start, another learned potential then made bands to up to 32 points around the guest, and r²SCAN ran up to three of the lowest. Where r²SCAN met a lower start, both searches proposed again from there, for up to six rounds in all. r²SCAN's lowest band from the last start that moves the guest 1.8 Å or more is given, with any that ends in a well preferred. In 1 of the voids a like guest's result pointed to a much lower path or site, so its path, or its whole structure with this guest in its place, was tried too, with more rounds from any lower start. ", "definitions": "The solution energy is the cell's with the guest, less the host's and that of an atom of the guest's element. Where the host relaxed to a lower state once the guest was taken out, that state is the reference (host_settled_by_eV). The barrier is the path's top over its start, and the top over the element is the sum of those two. Any settling of the glass along the path counts in its top and end. Where the guest's resting place includes the chief moves of a still lower state, which the same cell reached once a guest was taken out in another run, that one is the reference (host_settled_in_another_run_by_eV). An element's reference is its crystal, relaxed in each functional: face-centred cubic Au. A rate is (kT/h) exp(−barrier/kT), with that prefactor assumed, for a guest that is already at the start. It ignores the hop back, and so is no rate of diffusion. Neighbours lie within 0.45 Å of the sum of the two covalent radii. Charges and volumes are Bader's, and are null where the program warned of unstable basins at or beside the guest, and for Be, whose charges proved erratic. Moments are Hirshfeld's, and in a host that is otherwise no magnet a small one on the cell alone may be an artefact. atoms_near lists those within 3.6 Å of the guest, by their x, y and z from it in Å. band is at the one k-point, and gives each image's distance of the guest from its start in Å, and its energy in eV. Of the other bands, an unfinished one was usually stopped as too high, so its top is no saddle, and one to no well ends under 0.05 eV below its top. band's_warnings are the program's own codes. estimated_change_at_a_relaxed_volume_eV comes from the pressures and the bulk modulus, and isn't included in any value.", "lab_check": "This missed its check. It rests on three loose measurements of Cu's activation energy, with a mark of 25% on average. The last probably includes the energy of solution, and our mean top over the element is 58% under it. We found no value that we could use for amorphous Ta–N, Ta–Si–N, Ti–Si–N, W–N or a carbide. In 32 scored cases in metallic glasses the same barrier was on average 53% off, and too low in all. So these single hops' barriers and rates shouldn't be taken for those of long-range diffusion. No solution energy was checked.", "known_errors": "Sites differ, so in nitrides and carbides a case's mean solution energy has a standard error of about 0.24 eV (34% of its typical size), and its mean barrier one of 0.23 eV (18%). In other hosts those are 0.16 eV (26%) and 0.18 eV (16%). A missed path leaves a barrier too high, and a missed site leaves a solution energy too high and usually its barrier too low. A settling of the glass that no run exposed counts as binding, and leaves a solution energy too low. The later rounds of the search lowered the first round's top by over 0.1 eV in 161 of 791 voids. In 5% of hops the motion across the top is chiefly the host's, so the barrier of the guest's own step may differ. In 15 cases, a search twice as hard from another seed moved 90 solution energies by a mean of 0.24 eV (31% of their mean size): 22 down and 14 up by over 0.1 eV, and at worst by 2.0. It moved 88 barriers by a mean of 0.29 eV (22% of their mean size): 22 down and 24 up by over 0.1 eV, and at worst by 2.5. It moved those 15 cases' mean barriers by a mean of 0.16 eV (12% of their mean size). Going from the one k-point to the mesh moved 1309 barriers of voids and vacancies by a mean of 0.05 eV (5% of their mean size), and a 3×3×3 mesh then moved 16 voids' barriers by a mean of 0.02 eV (1% of their mean size). VASP's r²SCAN, on the same structures, differed from 23 barriers by a mean of 0.005 eV (0.5% of their mean size). The test of a top's order left 13 voids' barriers unchanged, 12 of them in metallic glasses. Three more, in trial cells of nitrides, gave no comparison, as the repeat found a lower start. No larger cell was tried.", "the_host": {"cells": "3 periodic cells with no surface, chosen from four or five for a low energy and no strong Bragg peak, though so small a cell can be partly ordered or demixed. Learned potentials quenched them from the melt (NEP89, under 1 GPa, at about 600 K/ps; PET-MAD-S 1.6 at about 3000 K/ps), with springs to keep hot anions from pairing. The learned PET-MAD-S 1.6 annealed each briefly and kept whichever of 460 or more local disturbances, swaps of unlike atoms among them, lowered it, and r²SCAN relaxed it to about zero stress. Such a glass can still settle further, and a deposited film can be more porous, less pure or crystalline.", "atoms_in_a_cell": {"N": 36, "Ta": 72}, "in_r²SCAN_without_spin": {"density_g_cm3": 14.87, "one_cell's_rough_bulk_modulus_GPa": 240, "states_at_the_Fermi_level_per_eV_and_atom": 0.42, "mean_Bader_charges_e": {"N": -1.76, "Ta": 0.88}}}, "over_the_voids": {"top_over_the_element_eV": {"count": 6, "mean": {"r²SCAN": 2.14, "PBEsol": 1.94, "RPBE": 2.0}, "r²SCAN's_range": [0.89, 3.23], "r²SCAN's_standard_error": 0.32, "methods'_agreement_beyond_0.05_eV": {"on_each_member's_sign": {"agree": 6, "disagree": 0}, "on_each_pair's_order": {"agree": 12, "disagree": 0, "too_close_to_tell": 3}}}}, "voids": [{"cell": 1, "top_over_the_element_eV": {"PBEsol": 1.88, "RPBE": 1.88}, "host_settled_in_another_run_by_eV": {"r²SCAN": 0.23}, "in_r²SCAN": {"start's_distance_from_the_void_Å": 0.3, "at_the_start": {"neighbours": {"Ta": {"count": 8, "shortest_Å": 2.69, "mean_Å": 2.78}}, "charge_e": -1.22, "volume_Å³": 20.4, "moment_μB": 0.0}, "host_atoms_displaced_over_1_Å_at_the_start": {"N": 2}, "rise_in_the_cell's_pressure_on_insertion_GPa": 1.85, "estimated_change_at_a_relaxed_volume_eV": {"solution_energy": -0.03, "barrier": -0.14}, "at_the_top": {"neighbours": {"N": {"count": 1, "shortest_Å": 2.45, "mean_Å": 2.45}, "Ta": {"count": 8, "shortest_Å": 2.55, "mean_Å": 2.87}}, "charge_e": -1.04, "volume_Å³": 22.4, "moment_μB": 0.0}, "moving_most_across_the_top": "the guest", "at_the_end": {"neighbours": {"Ta": {"count": 10, "shortest_Å": 2.58, "mean_Å": 2.95}}, "charge_e": -1.54, "volume_Å³": 23.1, "moment_μB": 0.0}, "jump_Å": 3.68, "neighbours_left_behind": 5, "other_atoms_that_moved_over_1_Å": ["Ta 1.3", "N 1.1"], "band": [[0.0, 0.0], [0.0, 0.08], [0.2, 0.07], [0.3, 0.18], [0.4, 0.24], [0.5, 0.52], [1.1, 1.28], [1.9, 1.72], [2.5, 1.62], [3.2, 0.62], [3.7, 0.06]], "other_bands'_tops_eV": ["2.12 (unfinished)", "2.23 (unfinished)", "3.77 (unfinished)"], "moved_with_spin": false, "rise_in_the_cell's_pressure_from_start_to_top_GPa": 1.66}}, {"cell": 1, "top_over_the_element_eV": {"r²SCAN": 0.89, "PBEsol": 0.49, "RPBE": 0.96}, "in_r²SCAN": {"start's_distance_from_the_void_Å": 2.3, "at_the_start": {"neighbours": {"Ta": {"count": 9, "shortest_Å": 2.5, "mean_Å": 2.85}}, "charge_e": -1.58, "volume_Å³": 22.6, "moment_μB": 0.0, "atoms_near": "Ta -0.38 0.99 -2.26; Ta -1.68 0.20 2.09; N -0.30 -1.78 2.02; Ta 1.30 1.14 2.09; Ta -1.58 -2.17 0.46; Ta 2.76 -0.16 -0.12; Ta 0.31 -2.16 -1.72; Ta -0.71 2.83 0.51; Ta 1.81 2.44 -1.03; Ta 1.79 -1.89 2.08; N 1.37 2.90 0.97; N 2.44 -1.83 -1.64"}, "host_atoms_displaced_over_1_Å_at_the_start": {"N": 3}, "rise_in_the_cell's_pressure_on_insertion_GPa": 1.71, "estimated_change_at_a_relaxed_volume_eV": {"solution_energy": -0.06, "barrier": 0.0}, "at_the_top": {"neighbours": {"Ta": {"count": 8, "shortest_Å": 2.45, "mean_Å": 2.84}}, "charge_e": -1.53, "volume_Å³": 23.4, "moment_μB": 0.0, "atoms_near": "Ta 1.08 1.00 -1.96; Ta -0.40 -2.37 0.96; Ta -0.54 0.07 2.56; Ta -2.05 1.85 -0.44; Ta 0.44 2.76 0.76; Ta 1.53 -2.16 -1.27; N -2.05 -1.30 1.88; Ta -1.04 -0.71 -2.82; N 0.98 -1.83 2.36; Ta 2.37 0.86 2.18; N -2.54 -1.81 -1.79"}, "moving_most_across_the_top": "the guest", "at_the_end": {"neighbours": {"Ta": {"count": 9, "shortest_Å": 2.53, "mean_Å": 2.93}}, "charge_e": -1.4, "volume_Å³": 22.8, "moment_μB": 0.0}, "jump_Å": 2.17, "neighbours_left_behind": 4, "other_atoms_that_moved_over_1_Å": ["N 1.2"], "band": [[0.0, 0.0], [0.5, 0.47], [1.3], [1.8, 0.83], [2.0, 0.8], [2.1, 0.64], [2.1, 0.56], [2.2, 0.43]], "other_bands'_tops_eV": ["0.95", "0.95", "2.61 (unfinished)", "5.45 (unfinished)"], "moved_with_spin": false, "rise_in_the_cell's_pressure_from_start_to_top_GPa": 0.01}}, {"cell": 2, "top_over_the_element_eV": {"r²SCAN": 3.23, "PBEsol": 3.21, "RPBE": 2.94}, "in_r²SCAN": {"start's_distance_from_the_void_Å": 0.6, "at_the_start": {"neighbours": {"Ta": {"count": 9, "shortest_Å": 2.62, "mean_Å": 2.84}}, "charge_e": -1.62, "volume_Å³": 22.3, "moment_μB": 0.0}, "host_atoms_displaced_over_1_Å_at_the_start": {"N": 1, "Ta": 1}, "rise_in_the_cell's_pressure_on_insertion_GPa": 2.29, "estimated_change_at_a_relaxed_volume_eV": {"solution_energy": -0.1, "barrier": -0.35}, "at_the_top": {"neighbours": {"Ta": {"count": 9, "shortest_Å": 2.54, "mean_Å": 2.8}}, "charge_e": -1.74, "volume_Å³": 22.1, "moment_μB": 0.0, "atoms_near": "Ta -0.69 -0.13 -2.44; Ta 1.55 0.89 1.83; Ta -2.16 1.59 -0.14; Ta -0.96 -0.78 2.40; Ta 2.45 0.69 -1.17; Ta 1.94 -1.80 0.95; Ta 0.13 -2.77 -0.82; N -1.21 -2.65 0.98; Ta 0.33 2.60 -1.65; Ta -2.70 -1.52 0.13; N -2.48 -0.73 -1.79; N -2.76 0.25 1.59; N 3.15 0.00 0.80; N 1.26 1.12 -2.85"}, "moving_most_across_the_top": "Ta, 2.5 Å from the guest", "at_the_end": {"neighbours": {"Ta": {"count": 9, "shortest_Å": 2.55, "mean_Å": 2.79}}, "charge_e": -1.78, "volume_Å³": 22.1, "moment_μB": 0.0}, "jump_Å": 2.47, "neighbours_left_behind": 5, "other_atoms_that_moved_over_1_Å": ["N 1.6", "Ta 1.3"], "band": [[0.0, 0.0], [0.4, 0.07], [0.7, 0.37], [1.0, 0.89], [1.2, 1.37], [1.3, 1.77], [1.4, 2.11], [1.9, 2.33], [2.2, 2.37], [2.4, 2.38], [2.5, 2.33]], "other_bands'_tops_eV": ["2.69", "3.66", "2.38 (unfinished)", "2.69 (unfinished)", "4.91 (unfinished)"], "moved_with_spin": false, "rise_in_the_cell's_pressure_from_start_to_top_GPa": 2.5}}, {"cell": 2, "took_the_site_of_a_host_atom": "N", "doubts": ["Some of these results are doubtful; see the notes after them."], "top_over_the_element_eV": {"r²SCAN": 2.07, "PBEsol": 1.79, "RPBE": 1.88}, "in_r²SCAN": {"start's_distance_from_the_void_Å": 1.7, "at_the_start": {"neighbours": {"Ta": {"count": 7, "shortest_Å": 2.7, "mean_Å": 2.83}}, "charge_e": -0.88, "volume_Å³": 20.9, "moment_μB": 0.0, "atoms_near": "N -1.19 -0.53 2.36; Ta -0.41 0.05 -2.67; Ta 1.72 1.81 -1.22; Ta 2.72 -0.56 -0.16; Ta 0.90 -0.65 2.55; Ta -1.27 -2.29 1.06; Ta -1.21 2.54 0.44; N -2.47 1.30 -0.60; N 2.52 1.37 0.63; N -2.68 -1.29 -0.03; N -0.10 2.00 -2.28; N -0.38 -2.95 -0.88; Ta -2.81 0.35 1.31; N 2.10 -1.94 -1.61; N 0.76 3.43 0.09; Ta 1.46 2.67 1.91"}, "host_atoms_displaced_over_1_Å_at_the_start": {"N": 2}, "rise_in_the_cell's_pressure_on_insertion_GPa": 3.48, "estimated_change_at_a_relaxed_volume_eV": {"solution_energy": -0.24, "barrier": -0.02}, "at_the_top": {"neighbours": {"Ta": {"count": 8, "shortest_Å": 2.57, "mean_Å": 2.91}}, "charge_e": -1.14, "volume_Å³": 22.3, "moment_μB": 0.0, "atoms_near": "Ta 0.01 0.19 -2.56; N -0.79 -0.39 2.56; Ta -0.71 -2.22 1.43; Ta -2.32 0.64 1.50; Ta 1.41 -0.17 2.45; Ta -0.48 2.67 0.86; N -0.01 -2.90 -0.52; Ta 2.15 1.86 -0.89; N 0.42 2.15 -2.08; Ta 3.10 -0.49 0.07; N -2.29 2.26 0.10; N 2.78 1.29 1.10; Ta -2.01 -2.43 -1.08; N 2.44 -1.87 -1.35; N -1.06 -1.75 -2.85"}, "moving_most_across_the_top": "N, 3.2 Å from the guest", "at_the_end": {"neighbours": {"Ta": {"count": 8, "shortest_Å": 2.55, "mean_Å": 2.8}}, "charge_e": -1.46, "volume_Å³": 23.2, "moment_μB": 0.0}, "jump_Å": 2.44, "neighbours_left_behind": 3, "other_atoms_that_moved_over_1_Å": ["N 2.1", "N 1.6", "Ta 1.1"], "band": [[0.0, 0.0], [0.1, 0.3], [0.2, 0.25], [0.4, 0.38], [0.5, 1.34], [0.6, 0.72], [0.7, 0.49], [1.1, 0.64], [2.0, 0.84], [2.4, 0.8], [2.4, 0.4]], "other_bands'_tops_eV": ["2.57 (unfinished)", "5.49 (unfinished)", "5.86 (unfinished)"], "moved_with_spin": false, "rise_in_the_cell's_pressure_from_start_to_top_GPa": 0.13}, "notes_on_the_results": {"doubts": ["The motion across the top is chiefly that of other atoms, so the barrier of the hopping atom's own step may differ."]}}, {"cell": 3, "top_over_the_element_eV": {"r²SCAN": 1.96, "PBEsol": 1.81, "RPBE": 1.84}, "host_settled_in_another_run_by_eV": {"r²SCAN": 1.31}, "in_r²SCAN": {"start's_distance_from_the_void_Å": 1.6, "at_the_start": {"neighbours": {"N": {"count": 1, "shortest_Å": 2.33, "mean_Å": 2.33}, "Ta": {"count": 7, "shortest_Å": 2.71, "mean_Å": 2.86}}, "charge_e": -0.99, "volume_Å³": 22.5, "moment_μB": 0.0, "atoms_near": "N -0.09 1.73 -1.56; Ta 0.19 2.69 0.21; Ta -1.95 -1.71 0.86; Ta 0.56 -1.98 -1.81; Ta 1.59 -2.02 1.08; Ta 1.82 0.50 2.16; N 2.90 -0.53 0.39; Ta -1.29 0.97 2.59; N -3.05 -0.51 -0.31; Ta -0.42 0.40 -3.06; N -1.31 -2.77 -1.05; N -0.26 -2.82 1.79; N 1.88 2.77 1.30"}, "host_atoms_displaced_over_1_Å_at_the_start": {"N": 3, "Ta": 1}, "rise_in_the_cell's_pressure_on_insertion_GPa": 1.83, "estimated_change_at_a_relaxed_volume_eV": {"solution_energy": -0.11, "barrier": -0.08}, "at_the_top": {"neighbours": {"N": {"count": 2, "shortest_Å": 2.34, "mean_Å": 2.34}, "Ta": {"count": 7, "shortest_Å": 2.59, "mean_Å": 2.97}}, "charge_e": -0.92, "volume_Å³": 23.9, "moment_μB": 0.0}, "moving_most_across_the_top": "the guest", "at_the_end": {"neighbours": {"N": {"count": 1, "shortest_Å": 2.2, "mean_Å": 2.2}, "Ta": {"count": 6, "shortest_Å": 2.64, "mean_Å": 2.76}}, "charge_e": -0.98, "volume_Å³": 22.8, "moment_μB": 0.0}, "jump_Å": 2.39, "neighbours_left_behind": 5, "other_atoms_that_moved_over_1_Å": ["N 1.7", "Ta 1.4"], "band": [[0.0, 0.0], [0.0, 0.98], [0.0, 0.64], [0.0, 1.2], [0.2, 1.42], [1.4, 2.5], [2.4, 2.13]], "other_bands'_tops_eV": ["2.74", "3.15", "6.81 (unfinished)"], "moved_with_spin": false, "rise_in_the_cell's_pressure_from_start_to_top_GPa": 0.74}}, {"cell": 3, "took_the_site_of_a_host_atom": "Ta", "doubts": ["Some of these results are doubtful; see the notes after them."], "top_over_the_element_eV": {"r²SCAN": 2.68, "PBEsol": 2.48, "RPBE": 2.52}, "host_settled_in_another_run_by_eV": {"r²SCAN": 1.21}, "in_r²SCAN": {"start's_distance_from_the_void_Å": 2.9, "at_the_start": {"neighbours": {"Ta": {"count": 11, "shortest_Å": 2.66, "mean_Å": 2.99}}, "charge_e": -1.38, "volume_Å³": 22.1, "moment_μB": 0.0}, "host_atoms_displaced_over_1_Å_at_the_start": {"N": 2, "Ta": 1}, "rise_in_the_cell's_pressure_on_insertion_GPa": 2.5, "estimated_change_at_a_relaxed_volume_eV": {"solution_energy": -0.13, "barrier": 0.06}, "at_the_top": {"neighbours": {"Ta": {"count": 8, "shortest_Å": 2.59, "mean_Å": 2.78}}, "charge_e": -1.57, "volume_Å³": 22.5, "moment_μB": 0.0}, "moving_most_across_the_top": "Ta, 2.8 Å from the guest", "at_the_end": {"neighbours": {"Ta": {"count": 8, "shortest_Å": 2.68, "mean_Å": 2.86}}, "charge_e": -1.44, "volume_Å³": 23.6, "moment_μB": 0.0}, "jump_Å": 2.58, "neighbours_left_behind": 6, "other_atoms_that_moved_over_1_Å": ["Ta 3.0", "Ta 2.8", "Ta 2.1", "N 1.9"], "band": [[0.0, 0.0], [0.1, 0.65], [0.5, 1.57], [0.2, 1.0], [0.8, -0.19], [2.5, -0.62], [2.6, -1.92]], "other_bands'_tops_eV": ["2.24", "2.67", "2.23 (unfinished)", "3.36 (unfinished)", "3.76 (unfinished)"], "moved_with_spin": false, "rise_in_the_cell's_pressure_from_start_to_top_GPa": -0.66}, "notes_on_the_results": {"doubts": ["The motion across the top is chiefly that of other atoms, so the barrier of the hopping atom's own step may differ."]}}], "run_times": ["a search for paths on the learned potential PET-MAD-S 1.6 (109 atoms): 5,858 s on 16 vCPUs (AMD EPYC).", "r²SCAN relaxations and elastic bands in our DFT code, for a guest in a void, 15 runs (109 atoms): 44 to 118 s each on one H200.", "searches for saddles and their ends with a learned potential, and not DFT, 8 runs (109 atoms): 45 to 99 s each on one shared H100.", "searches for lower electronic states, and single points in r²SCAN, PBEsol and RPBE, in our DFT code, 8 runs (108 to 109 atoms): 51 to 146 s each on one H200.", "r²SCAN relaxations and elastic bands in our DFT code, for a guest in a void, 3 runs (109 atoms): 32 to 91 s each on one H100.", "a search for paths on the learned potential PET-MAD-S 1.6, 3 runs (109 atoms): 1,218 to 2,147 s each on 4 vCPUs (AMD EPYC).", "searches for lower electronic states, and single points in r²SCAN, PBEsol and RPBE, in our DFT code, 2 runs (108 to 109 atoms): 56 to 143 s each on one H100.", "r²SCAN relaxation of an element's crystal in our DFT code (1 atoms): 7 s on 8 vCPUs (AMD EPYC).", "PBEsol relaxation of an element's crystal in our DFT code (1 atoms): 7 s on 8 vCPUs (AMD EPYC).", "RPBE relaxation of an element's crystal in our DFT code (1 atoms): 7 s on 8 vCPUs (AMD EPYC)."]}